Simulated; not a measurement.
{"formula": "V2RhPd", "space_group": "P4/mmm", "property": "orbital make-up of the electronic states", "method": {"name": "r²SCAN, with Löwdin's projections of the states", "program": "our DFT code", "known_error": "In our tests on 61 crystals, our DFT code and VASP agreed within 0.05 eV on a centre and 1 point on a share nine times in ten, but another choice of orbitals often changes a share by 10 to 60% of itself, and typically moves a centre by 0.1 eV, or by 0.3 for an early metal's d and 0.7 for a metal's p."}, "notes": ["Our DFT code projects the states on free atoms' orbitals, made orthogonal by Löwdin's method, and our own script averages over energy, so counts and shares are approximate.", "A shell's centre is the mean energy of the middle 80% of its filled states, over all its element's atoms, and its marks are the means around their 10% and 90% points. Its count includes its share of the bonds, so a formally empty shell has one too.", "Energies are from the Fermi level, and states are counted down to −12 eV, or −17 for V 3d. A shell may have gaps between its marks, so its centre is a mean and needn't be a level. Weight in a distant band can pull a mark far out, and the centre too.", "Densities of states are of both spins, and are converged to about 5%, except beside narrow peaks and in dips. Those at the Fermi level are averaged over about 0.1 eV, so beside a steep edge they take in its tail.", "The rest of the states lies in shells that aren't named, such as most elements' outer s, or in no orbital, as between the atoms. Most metals' empty p shells aren't projected on, so their neighbours' counts and shares take in part of that weight.", "The remaining notes are on the crystal's structure and ground state.", "r²SCAN can give a metal moments that are too large, or that the real one lacks, and can choose the wrong order."], "values": {"filled_shells": {"V 3d": {"electrons_per_atom": 3.8, "centre_eV": -1.76, "lower_mark_eV": -4.6, "upper_mark_eV": -0.3}, "Rh 4d": {"electrons_per_atom": 8.2, "centre_eV": -3.3, "lower_mark_eV": -5.0, "upper_mark_eV": -1.3}, "Pd 4d": {"electrons_per_atom": 9.2, "centre_eV": -3.81, "lower_mark_eV": -5.3, "upper_mark_eV": -1.9}}, "states_at_the_fermi_level_per_eV_per_atom": 0.67, "mean_states_per_eV_per_atom_in_ranges_from_the_fermi_level": {"−1.5 to 0 eV": 1.1, "−0.3 to 0 eV": 0.87, "0 to 0.3 eV": 0.68, "0 to 1.5 eV": 0.97}, "shares_at_the_fermi_level_percent": {"V 3d": 69, "Rh 4d": 11, "Pd 4d": 5, "the rest": 15}, "states_at_the_fermi_level_per_eV_per_atom_of_its_element": {"V 3d": 0.92, "Rh 4d": 0.29, "Pd 4d": 0.14}}, "structure": {"cell": {"a": 2.714, "c": 7.518}, "sites": [["V", "2g", 0, 0, 0.2403], ["Rh", "1c", 0.5, 0.5, 0], ["Pd", "1d", 0.5, 0.5, 0.5]], "relaxed_in": "r²SCAN", "starting_structure": "a calculated one from the Alexandria database"}, "ground_state": {"method": "r²SCAN", "program": "our DFT code", "energy_above_hull_meV_per_atom": 52, "magnetic_order": "antiferromagnetic"}, "notes_on_the_results": {"notes": ["Within 1.5 eV of the Fermi level the density of states, per eV and atom and averaged over about 0.1 eV, is highest (1.50) at +1.30 eV. Within 1.5 eV of the Fermi level it is lowest (0.61) at +0.10 eV."]}, "run_times": {"this_property": ["Our DFT code, r²SCAN single point with density of states (8 atoms, 405 k-points, 2,601-point k-mesh for the density of states, spin-polarised): 15 s on 16 vCPUs (AMD EPYC)."]}}